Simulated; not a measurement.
{"formula": "CdC6O4Cl2·3H2O", "space_group": "C2/c", "property": "Seebeck coefficient against doping and temperature", "of": {"carriers": "holes"}, "method": {"name": "Boltzmann equation at a constant relaxation time, on HSE06's bands with spin–orbit coupling, as our own script fitted them to its levels and r²SCAN's", "program": "The DFT code and BoltzTraP2 26.3.1", "known_error": "In our only tests with gaps over 1 eV in r²SCAN, on three oxides and TiCoSb, whose gaps reach 2.2 eV, it fell short of all 14 measured coefficients, typically by a third. Our checks add no k-points between the lines that a note describes, so a value can occasionally be off by several times what they show, above all where many bands cross near an edge, as in a supercell."}, "notes": ["Each mass is that of one parabolic band with as many holes and the same conductivity or Seebeck coefficient.", "The values without an axis are for grains of all orientations side by side. In so low a symmetry the axes are the conductivity's principal ones, which are found anew at each doping and temperature.", "While one sign of carrier conducts, the coefficient depends on how the relaxation time changes with energy, and not on its length. The second set of values has scattering in proportion to the density of states, which in doped crystals missed measurements by more, nearly always falling short, and sometimes had the wrong sign.", "The highest power factor is sought among the dopings of 10¹⁷ to 10²¹ per cm³ that give the coefficient the carriers' own sign, and leave the Fermi level within 0.5 eV of the gap.", "Doping only moves the Fermi level in the static crystal's bands, which is crude at 10²¹ per cm³. Phonon drag and polarons are left out, and whether the crystal can be so doped or so heated isn't calculated.", "The remaining notes are on the crystal's structure and ground state.", "The gap of an oxide of Zn, Cd, In or tetravalent Sn in r²SCAN+rVV10 is often half the real one."], "caution": "Some of these results are doubtful; see the notes after them.", "structure": {"cell": {"a": 4.727, "b": 14.462, "c": 14.026, "beta": 91.37}, "sites": [["Cd", "4e", 0, 0.1089, 0.25], ["H", "8f", 0.1244, 0.2004, 0.7896], ["H", "8f", 0.1015, 0.4981, 0.8552], ["H", "8f", 0.1839, 0.0706, 0.6929], ["C", "8f", 0.0369, 0.3197, 0.4813], ["C", "8f", 0.0624, 0.2462, 0.4178], ["C", "8f", 0.2006, 0.325, 0.5655], ["O", "4e", 0, 0.8386, 0.25], ["O", "8f", 0.0995, 0.2331, 0.1533], ["O", "8f", 0.1644, 0.3837, 0.6298], ["O", "8f", 0.2155, -0.0065, 0.173], ["Cl", "8f", 0.2239, 0.4014, 0.0405]], "relaxed_in": "r²SCAN+rVV10", "starting_structure": "a measured one from the Crystallography Open Database"}, "values": {"net_doping_per_cm3": [1e+18, 1e+19, 1e+20, 1e+21], "seebeck_coefficient_microvolt_per_K": {"300 K": [698, 500, 301, 105], "600 K": [746, 548, 349, 148], "900 K": [766, 568, 369, 165]}, "seebeck_coefficient_with_scattering_by_density_of_states_microvolt_per_K": {"300 K": [707, 508, 308, 93], "600 K": [742, 544, 344, 141], "900 K": [764, 566, 367, 165]}, "seebeck_coefficient_by_axis_microvolt_per_K": {"best conducting": {"300 K": [700, 501, 302, 102], "600 K": [746, 548, 349, 147], "900 K": [765, 566, 367, 163]}, "second": {"300 K": [698, 500, 301, 114], "600 K": [751, 552, 354, 152], "900 K": [771, 573, 374, 170]}, "third": {"300 K": [678, 479, 280, 85], "600 K": [727, 529, 330, 131], "900 K": [755, 556, 358, 158]}}, "conductivity_over_relaxation_time_1e18_per_ohm_m_s": {"300 K": [0.0056, 0.056, 0.56, 5.3], "600 K": [0.0051, 0.051, 0.51, 4.8], "900 K": [0.0045, 0.045, 0.45, 4.2]}, "conductivity_over_relaxation_time_by_axis_1e18_per_ohm_m_s": {"best conducting": {"300 K": [0.011, 0.11, 1.1, 11], "600 K": [0.01, 0.1, 1.0, 9.6], "900 K": [0.009, 0.09, 0.89, 8.3]}, "second": {"300 K": [0.0049, 0.049, 0.49, 4.7], "600 K": [0.0046, 0.046, 0.46, 4.4], "900 K": [0.0041, 0.041, 0.41, 3.9]}, "third": {"300 K": [0.00084, 0.0084, 0.082, 0.67], "600 K": [0.00065, 0.0065, 0.064, 0.55], "900 K": [0.00053, 0.0053, 0.053, 0.47]}}, "undoped_seebeck_coefficient_microvolt_per_K": {"900 K": 411}, "undoped_seebeck_coefficient_with_scattering_by_density_of_states_microvolt_per_K": {"900 K": 596}, "undoped_seebeck_coefficient_by_axis_microvolt_per_K": {"best conducting": {"900 K": 873}, "second": {"900 K": -958}, "third": {"900 K": 1122}}, "undoped_conductivity_over_relaxation_time_1e18_per_ohm_m_s": {"900 K": 1.3e-05}, "undoped_conductivity_over_relaxation_time_by_axis_1e18_per_ohm_m_s": {"best conducting": {"900 K": 2e-05}, "second": {"900 K": 1.1e-05}, "third": {"900 K": 8.6e-06}}, "undoped_carriers_of_each_sign_per_cm3": {"900 K": 1900000000000000.0}, "fermi_level_below_the_valence_band_top_eV": {"300 K": [-0.16, -0.1, -0.04, 0.05], "600 K": [-0.36, -0.24, -0.12, 0.03], "900 K": [-0.57, -0.39, -0.21, -0.01]}, "conductivity_mass_in_electron_masses": {"300 K": [5.0, 5.0, 5.0, 5.3], "600 K": [5.5, 5.5, 5.5, 5.8], "900 K": [6.2, 6.2, 6.2, 6.7]}, "seebeck_mass_in_electron_masses": {"300 K": [4.9, 4.9, 4.8, 3.8], "600 K": [3.5, 3.5, 3.5, 3.0], "900 K": [2.8, 2.8, 2.7, 2.3]}, "highest_power_factor_over_relaxation_time_1e10_W_per_m_K2_s": {"300 K": 7.2, "600 K": 11, "900 K": 12}, "doping_at_that_power_factor_per_cm3": {"300 K": 4e+20, "600 K": 7e+20, "900 K": 7e+20}, "seebeck_coefficient_at_that_power_factor_microvolt_per_K": {"300 K": 178, "600 K": 185, "900 K": 193}, "gap_of_these_bands_eV": 2.11}, "ground_state": {"method": "r²SCAN+rVV10", "program": "dft", "energy_above_hull_meV_per_atom": 218, "magnetic_order": "none"}, "notes_on_the_results": {"notes": ["The holes are so heavy that they may hop rather than move in bands, which the calculation assumes.", "The bands are r²SCAN's, corrected by a fit to HSE06's own levels at 36 k-points. Near the edges the fit misses a point that is left out of it by about 1 meV, on average.", "The bands have a gap of 2.11 eV, against a gap of 1.37 eV in r²SCAN with spin–orbit coupling.", "The sums count the calculated bands' states within 1.2 eV of the band edges, with BoltzTraP2's limit on the Fermi function's argument (fd._FD_XMAX) set to 60. For the second set, our script finds the mean squared velocity at each energy in bins of 0.005 meV, on up to eight randomly shifted k-meshes.", "BoltzTraP2 interpolated the bands from 614 k-points that symmetry leaves distinct, and misses further points near the edges by about 1 meV. The crystal's lattice planes lie up to 14.0 Å apart, so each k-point near a band edge was put on a line of 16 across the zone, at right angles to those planes. As a check, the sums were repeated with lines of half as many, and with a Fourier series that is smoother from one line to the next, each time with other random shifts. That changes the given tables of Seebeck coefficients and conductivities by 5% or less, with a coefficient's size taken as at least 86 μV/K and at most 500.", "The undoped values hang on the gap, and the coefficient above all on the assumption that electrons and holes have the same relaxation time. At 900 K they hold only for a perfect crystal, since a real one's defects can outnumber so few carriers. At 300 and 600 K so few carriers cross the gap that they aren't given.", "The remaining notes are on the crystal's structure and ground state.", "Its volume ends 5% smaller than in the measured structure from which it began. The calculation leaves out thermal and zero-point expansion."]}, "run_times": {"this_property": ["r²SCAN single point, 2 runs (44 atoms): 7 s (24 k-points) and 19 s (80 k-points) on 16 vCPUs (AMD EPYC).", "r²SCAN single point with band energies, 3 runs (44 atoms, 24 k-points): from 14 s (bands at 56 k-points) to 15 s (bands at 48 k-points) on 16 vCPUs (AMD EPYC), summing to 43 s.", "r²SCAN+SOC single point with band energies, 4 runs (44 atoms, 24 k-points): from 29 s (bands at 6 k-points) to 1.9 min (bands at 65 k-points) on 16 vCPUs, summing to 3.8 min.", "Gaussian-process model of a hybrid's correction to the bands, 3 runs: 1 s each on 4 vCPUs (AMD EPYC), summing to 3 s.", "HSE06+SOC single point with band energies, 5 runs (44 atoms, 12 k-points, bands at 6 k-points, light settings): 77 s to 2.9 min each on 32 vCPUs, summing to 11 min.", "r²SCAN+SOC single point with band energies, 7 runs (44 atoms, 24 k-points): from 60 s (bands at 72 k-points) to 3.1 min (bands at 71 k-points) on 16 vCPUs (Intel Xeon), summing to 15 min.", "BoltzTraP2, band interpolation and Boltzmann transport, 3 runs (44 atoms, 6 bands): from 5 s (310 irreducible k-points) to 11 s (614 irreducible k-points) on 4 vCPUs (Intel Xeon), summing to 26 s.", "Together these used 11 vCPU-hours."]}}